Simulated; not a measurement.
{"formula": "Sr(NO3)2", "space_group": "Pa-3", "property": "point defect", "of": {"defect": "Y on Sr's site"}, "method": {"name": "HSE06 supercell at one k-point, with the atoms held where r²SCAN left them after a search in PBEsol, and corrected for its size", "program": "VASP 6.6.1, with our DFT code for the band gap and the permittivities, and pydefect 0.10.1 for the correction"}, "notes": ["Only the nearest neighbours are listed, so longer bonds may be left out.", "The remaining notes are on the crystal's structure and ground state.", "The gap in r²SCAN is typically 20 to 30% too narrow, by our tests."], "caution": "Some of these results are doubtful; see the notes after them.", "structure": {"cell": {"a": 7.767}, "sites": [["Sr", "4a", 0, 0, 0], ["N", "8c", 0.3412, 0.3412, 0.3412], ["O", "24d", 0.0273, 0.7296, 0.7806]], "relaxed_in": "r²SCAN", "starting_structure": "a measured one from the Crystallography Open Database"}, "values": {"host_band_gap_eV": 5.88, "stable_charges": [1, 0, -1], "transition_levels": [{"charges": "+1/0", "above_valence_band_eV": 4.21, "below_conduction_band_eV": 1.67}, {"charges": "0/-1", "above_valence_band_eV": 5.09, "below_conduction_band_eV": 0.79}]}, "ground_state": {"method": "r²SCAN", "program": "our DFT code", "energy_above_hull_meV_per_atom": 0, "magnetic_order": "none"}, "notes_on_the_results": {"notes": ["Charges from +1 to −1 were calculated, in a supercell of 72 atoms whose images lie 11.0 Å apart. There, at one mean-value k-point, away from Γ, VASP relaxed 14 defect structures with PBEsol, and then, with r²SCAN, the best at each charge that the defect held. A relaxation stops, often at its first step in the second functional, once it is predicted to gain under 4 meV more in the first or 8 meV in the second, and that gain is counted. One that runs out of steps may have up to 50 meV left. The size correction (after Kumagai and Oba) uses a static permittivity of 5.6.", "VASP then ran HSE06 on three of the defect's structures and on the perfect cell, with the atoms held. Those are the states that were stable in r²SCAN or might become so, and the hybrid hasn't tested any other charge. The valence-band top is the perfect cell's highest level, moved by r²SCAN's step from its k-point to the true top, and the gap of 5.9 eV is HSE06's by our DFT code.", "As the Fermi level rises through the gap, the defect's charge goes from +1 to 0, then −1. (+1/0) lies 4.21 eV above the valence-band top and 1.67 eV below the conduction-band bottom. (0/−1) lies 5.09 eV above the valence-band top and 0.79 eV below the conduction-band bottom.", "Counting from the valence-band top, the study from r²SCAN's energies, in the same gap, has (+1/0) at 4.22 eV; (0/−1) at 4.84 eV.", "At a charge of +1, it has 12 O at 2.49 to 2.70 Å and 6 N at 2.99 to 3.03 Å, where Sr had 12 O at 2.71 to 2.82 Å and 6 N at 3.17 Å. At a charge of 0, with one unpaired electron and 70% of the atoms' spin on one N and one O, it has 11 O at 2.31 to 3.01 Å and 6 N at 2.74 to 3.37 Å, where Sr had 12 O at 2.71 to 2.82 Å and 6 N at 3.17 Å (of which 1 O is now 3.49 Å away), and lies 0.4 Å off the site. At a charge of −1, it has 8 O at 1.94 to 2.63 Å and 4 N at 2.88 to 3.34 Å, where Sr had 12 O at 2.71 to 2.82 Å and 6 N at 3.17 Å (of which 2 N are now 3.40 to 4.23 Å away and 4 O are now 3.25 to 4.02 Å away), and lies 1.0 Å off the site, and one N atom has moved 0.9 Å away from the defect's site.", "At a charge of −1, HSE06 leaves a force of 1.2 eV/Å, net of any in the perfect cell, on an atom, so that state might gain up to some tenths of an eV by relaxing.", "In r²SCAN another spin lay about as low at a charge of −1. The hybrid wasn't run with that spin, so such a charge may be more stable than it seems here.", "In the study in r²SCAN, the last electron at a charge of −1 is bound hardly more deeply, if at all, than one that traps itself in the perfect crystal, which gains 1.58 eV with its self-interaction avoided. So it may belong or pass to the host, and that charge may not be stable. HSE06 often makes so wide a gap too narrow, by a few tenths of an eV or, in the widest, by over 2 eV, so levels may lie further from one edge or both than is given, and one just inside the true gap may be missed."], "on_the_method": {"known_error": "Twenty donors' levels were 0.13 eV from measured ones on average, but the eight deeper than 0.1 eV were 0.3 off and the worst 1.2."}}, "run_times": {"this_property": ["Our DFT code, r²SCAN single point (36 atoms, 3×3×3 k-mesh): 7 s on 4 vCPUs (Intel Xeon 6975P-C).", "Our DFT code, HSE06 single point (36 atoms, 3×3×3 k-mesh): 44 s on 16 vCPUs (AMD EPYC).", "Our DFT code, HSE06 single point with band energies (36 atoms, 3×3×3 k-mesh, bands at 1 k-point): 76 s on 16 vCPUs (AMD EPYC).", "Our DFT code, r²SCAN single point with band energies (36 atoms, 54 k-points, bands at 4 k-points): 16 s on 4 vCPUs (AMD EPYC).", "Our DFT code, r²SCAN DFPT Γ-point phonons, permittivity and Born charges with their ground state (36 atoms, 3×3×3 k-mesh, further k-points of its own for the field's response): 47 s on 16 vCPUs (AMD EPYC).", "pydefect, finite-size charge corrections, 16 runs: 2 to 3 s each on 4 vCPUs, summing to 39 s.", "Its runs, timed or not, include those on the perfect crystal, and the semilocal search for the defect's structures."]}}